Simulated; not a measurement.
{"formula": "La2NiRhO6", "space_group": "P2_1/c", "property": "altermagnetism and spin splitting", "method": {"name": "r²SCAN+U (U = 2.4 eV on Ni)", "program": "dft", "known_error": "Its classing of a given order agreed with a second analysis for all 137 antiferromagnets in our tests, so it is as sure as the calculated order and structure."}, "notes": ["These values belong to the calculated collinear order, which may well not be the real one, and another order would have others.", "In the calculated order, spins are opposed in half of the Ni–Rh pairs at 3.92 Å and in half at 3.96 Å. The real crystal's pattern can be another.", "The remaining notes are on the crystal's structure and ground state.", "r²SCAN+U can choose the wrong magnetic order, or give one to a crystal that really has none."], "caution": "The crystal's structure or ground state is in some doubt; see the notes after the results.", "values": {"is_altermagnet": false, "largest_spin_moment_within_a_sphere_μB": 1.65, "best_other_order_less_best_altermagnet_meV_per_magnetic_atom": -3.7}, "structure": {"cell": {"a": 5.567, "b": 5.636, "c": 9.562, "beta": 125.03}, "sites": [["La", "4e", 0.2377, 0.0455, 0.7484], ["Ni", "2a", 0, 0, 0], ["Rh", "2d", 0.5, 0, 0.5], ["O", "4e", 0.1604, 0.2076, 0.4531], ["O", "4e", 0.2576, 0.7134, 0.4587], ["O", "4e", 0.3353, 0.0164, 0.2533]], "relaxed_in": "r²SCAN+U (U = 2.4 eV on Ni)", "starting_structure": "a calculated one from the Materials Project"}, "ground_state": {"method": "r²SCAN+U", "program": "dft", "energy_above_hull_meV_per_atom": 0, "magnetic_order": "antiferromagnetic"}, "notes_on_the_results": {"notes": ["It isn't an altermagnet, since a translation takes one spin's atoms to the other's, which makes the two spins' bands the same at every k-point. Of the orders that were searched, the best altermagnet lies 3.7 meV per Ni or Rh atom higher. That compares the best order of each sort on the structure and k-points of the search's rougher runs, and so leaves out what each gains by relaxing.", "The remaining notes are on the crystal's structure and ground state.", "In its magnetic order, a distortion shifts atoms by up to 0.02 Å, which is averaged out in the structure that is given.", "The crystal has moments on Rh, which has no U, and in our tests on such compounds so narrow a gap in r²SCAN+U was typically a seventh of HSE06's.", "The ground state leaves out spin–orbit coupling, which is strong on Rh, and can change or remove the moments, and with them the order and any gap."]}}